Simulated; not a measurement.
{"formula": "Sc2Ni3Al", "space_group": "P6_3/mmc", "property": "electric field gradients and quadrupole couplings", "method": {"name": "r²SCAN", "program": "our DFT code", "known_error": "In our tests on 74 crystals, 83 quadrupole couplings of various elements lay typically 10% from the measured ones, and within 25% four times in five, though small ones can be far off."}, "notes": ["The gradients are for atoms at rest. Vzz is the tensor's principal value of largest size. A coupling is the size of eQVzz/h, for the isotope's tabulated quadrupole moment Q (Stone, IAEA, INDC(NDS)-0833, 2021).", "The gradient at Ni is less sure than the known error says. In our repeats of gradients over 0.3 × 10²¹ V/m² that passed our other checks, our DFT code's and VASP's sizes differed by over a quarter at 17 of 48 sites of Ni and 12 of 44 of Ir, against 4% of all others."], "caution": "Some of these results are doubtful; see the notes after them.", "values": {"sites": {"Sc": {"Vzz_1e21_V_per_m2": 0.6, "asymmetry": 0.0, "isotope": "45Sc", "quadrupole_coupling_size_MHz": 3.17, "highest_NQR_line_MHz": 0.68}, "Ni": {"Vzz_1e21_V_per_m2": -1.84, "asymmetry": 0.02, "isotope": "61Ni", "quadrupole_coupling_size_MHz": 7.23, "highest_NQR_line_MHz": 3.61}, "Al": {"Vzz_1e21_V_per_m2": -1.02, "asymmetry": 0.0, "Vzz_axis": "along c", "isotope": "27Al", "quadrupole_coupling_size_MHz": 3.61, "highest_NQR_line_MHz": 1.08}}}, "structure": {"cell": {"a": 5.041, "c": 7.775}, "sites": [["Sc", "4f", "1/3", "2/3", 0.0614], ["Ni", "6h", 0.8289, 0.6578, 0.25], ["Al", "2a", 0, 0, 0]], "relaxed_in": "r²SCAN", "starting_structure": "a calculated one from the Open Quantum Materials Database"}, "ground_state": {"method": "r²SCAN", "program": "our DFT code", "energy_above_hull_meV_per_atom": 0, "magnetic_order": "none"}, "notes_on_the_results": {"notes": ["By Löwdin's projections, Al's p orbital along the axis of Vzz holds 0.94 electrons, and the two across it 0.96 each on average. These counts move charge from anions to cations, so they compare only between sites with like neighbours, and to about 0.03 electron. In our tests an imbalance of under 0.2 electron followed the gradient poorly.", "At Sc and Ni, a coarser mesh of k-points may change the gradient by up to a quarter, or by 0.04 × 10²¹ V/m² where it is small."]}, "run_times": {"this_property": ["Our DFT code, r²SCAN single point with electric field gradients (12 atoms, 1,352 k-points): 9 s on 16 vCPUs (AMD EPYC).", "Our DFT code, r²SCAN single point with electric field gradients (12 atoms, 700 k-points): 19 s on 4 vCPUs (AMD EPYC).", "Our DFT code, r²SCAN single point (12 atoms, 700 k-points): 20 s on 4 vCPUs (AMD EPYC).", "Together these used 5.0 vCPU-minutes."]}}